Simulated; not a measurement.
{"title": "Cd dissolved in Au", "series": ["Cd in elemental metals, on the host's site", "Guests in Au, on the host's site"], "method": "Plane-wave PAW DFT in our DFT code, in a neutral periodic cell of the ideal crystal, of fixed size, at 0 K, with no zero-point energy or spin–orbit coupling. The learned potential PET-MAD-S 1.6 proposed starting structures, and gives none of the values. r²SCAN relaxed them with quicker settings: a 2×2×2 k-mesh, a smearing of 0.2 eV, coarser grids, larger cores for a host's late metals, and plane waves that fade out around 390 eV. r²SCAN's energies are single points at those structures, on a 6×6×6 mesh (interpolated from a coarser one) with that cutoff at 450 eV and a search for lower electronic and magnetic states, and are extrapolated from a smearing of 0.1 eV to none. PBEsol, RPBE and optB86b-vdW gave single points on the coarse mesh, with spin only where r²SCAN has moments and with those structures stretched to each one's own lattice, and take r²SCAN's correction for the mesh.", "definitions": "A solution energy is that of putting one guest atom in the crystal, and is positive where that costs energy. The guest comes from hexagonal close-packed Cd. A removed host atom joins the host. A relaxation volume is by how much the defect would swell a free crystal, from the cell's pressure. The strain energy is roughly what that swelling would take off the solution energy, and hasn't been taken off. A route's highest saddle includes the making of any vacancy, and so is its activation energy in equilibrium, along its easiest direction. Routes and sites that aren't listed aren't compared, and may be lower.", "known_errors": "These solution energies haven't been checked against measurements. In metals, solutes' activation energies by vacancies were on average 6% off the measured ones, and their differences 74%. That misses our mark for the differences. In tests, a final mesh 1.6 times as dense moved 9 solution energies by 0.03 eV on average (0.9% of their size, and 0.06 eV at most). Cells of twice the size moved 15 solution energies by 0.05 eV on average (1.4% of their size, and 0.19 eV at most). VASP in our DFT code's place moved 9 solution energies by 0.01 eV on average (0.3% of their size, and 0.03 eV at most).", "host": {"name": "Au", "structure": "face-centred cubic", "space_group": "Fm-3m (225)", "r²SCAN lattice constants, Å": [4.125, 4.125, 4.125], "r²SCAN bulk modulus, GPa": 154, "supercell": "108 sites, at least 12.37 Å from their images"}, "sites": {"on the Au site": {"solution energy, eV": {"r²SCAN": -0.59, "PBEsol": -0.59, "RPBE": -0.46, "optB86b-vdW": -0.55}, "agreement": "r²SCAN, PBEsol, RPBE and optB86b-vdW put it from -0.59 to -0.46 eV, a spread of 22% of r²SCAN's value.", "in r²SCAN": {"guest's nearest atoms' distances, Å": {"Au": [2.92, 2.92, 2.92, 2.92, 2.92, 2.92, 2.92, 2.92, 2.92, 2.92, 2.92, 2.92]}, "guest's Bader charge, e": 0.72, "guest's Bader volume, Å³": 14.5, "guest's moment, μB": 0.0, "relaxation volume, Å³": 1.8, "those distances in the perfect crystal, Å": {"Au": [2.92, 2.92, 2.92, 2.92, 2.92, 2.92, 2.92, 2.92, 2.92, 2.92, 2.92, 2.92]}, "guest's distance from the site, Å": 0.0, "largest move of a host atom, Å": 0.01, "strain energy of the fixed cell, eV": 0.0, "atoms around the guest (x y z from it, Å)": "Au -2.06 2.06 0.00; Au -2.06 0.00 -2.06; Au 2.06 0.00 2.06; Au -2.06 -2.06 0.00; Au 2.06 0.00 -2.06; Au -2.06 0.00 2.06; Au 0.00 -2.06 2.06; Au 2.06 -2.06 0.00; Au 0.00 -2.06 -2.06; Au 2.06 2.06 0.00; Au 0.00 2.06 -2.06; Au 0.00 2.06 2.06"}}}, "compared": {"each route's highest saddle over the guest on its lowest site, eV": {"by vacancies": {"r²SCAN": 0.87, "PBEsol": 1.28, "RPBE": 0.69, "optB86b-vdW": 1.13}}}, "run_times": ["r²SCAN relaxation of the perfect supercell, in our DFT code (108 atoms): 112 s on 16 vCPUs (AMD EPYC).", "r²SCAN single points at the full cutoff, on the fine mesh with a search for lower electronic states, and on the coarse mesh, in our DFT code, 2 runs (108 atoms): 39 to 40 s each on one H100.", "single points in PBEsol, RPBE, optB86b-vdW, in our DFT code, 2 runs (108 atoms): 11 to 16 s each on one H100.", "relaxations of a reference crystal or molecule in each functional, in our DFT code, 4 runs (1 to 2 atoms): 12 to 22 s each on 8 vCPUs (AMD EPYC, Intel Xeon, Intel Xeon 6975P-C, Intel Xeon Platinum 8488C).", "a search for single sites' forms with the learned potential PET-MAD-S 1.6, which only proposes structures (108 atoms): 165 s on 4 vCPUs (AMD EPYC).", "r²SCAN relaxations of one site, in our DFT code (108 atoms): 126 s on 8 vCPUs (AMD EPYC 9755)."]}